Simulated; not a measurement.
{"formula": "MgPdAg", "space_group": "P6_3/mmc", "property": "orbital make-up of the electronic states", "method": {"name": "r²SCAN, with Löwdin's projections of the states", "program": "our DFT code", "known_error": "In our tests on 61 crystals, our DFT code and VASP agreed within 0.05 eV on a centre and 1 point on a share nine times in ten, but another choice of orbitals often changes a share by 10 to 60% of itself, and typically moves a centre by 0.1 eV, or by 0.3 for an early metal's d and 0.7 for a metal's p."}, "notes": ["Our DFT code projects the states on free atoms' orbitals, made orthogonal by Löwdin's method, and our own script averages over energy, so counts and shares are approximate.", "A shell's centre is the mean energy of the middle 80% of its filled states, over all its element's atoms, and its marks are the means around their 10% and 90% points. Its count includes its share of the bonds, so a formally empty shell has one too.", "Energies are from the Fermi level, and states are counted down to −12 eV. A shell may have gaps between its marks, so its centre is a mean and needn't be a level. Weight in a distant band can pull a mark far out, and the centre too.", "Densities of states are of both spins, and are converged to about 5%, except beside narrow peaks and in dips. Those at the Fermi level are averaged over about 0.1 eV, so beside a steep edge they take in its tail."], "caution": "Some of these results are doubtful; see the notes after them.", "values": {"filled_shells": {"Pd 4d": {"electrons_per_atom": 9.7, "centre_eV": -2.86, "lower_mark_eV": -4.6, "upper_mark_eV": -2.0}, "Ag 4d": {"electrons_per_atom": 9.9, "centre_eV": -5.01, "lower_mark_eV": -5.9, "upper_mark_eV": -3.3}}, "states_at_the_fermi_level_per_eV_per_atom": 0.31, "mean_states_per_eV_per_atom_in_ranges_from_the_fermi_level": {"−1.5 to 0 eV": 0.26, "−0.3 to 0 eV": 0.32, "0 to 0.3 eV": 0.33, "0 to 1.5 eV": 0.31}, "shares_at_the_fermi_level_percent": {"Pd 4d": 16, "Ag 4d": 5, "the rest": 79}, "states_at_the_fermi_level_per_eV_per_atom_of_its_element": {"Pd 4d": 0.15, "Ag 4d": 0.044}}, "structure": {"cell": {"a": 4.548, "c": 5.507}, "sites": [["Mg", "2c", "1/3", "2/3", 0.25], ["Pd", "2d", "1/3", "2/3", 0.75], ["Ag", "2a", 0, 0, 0]], "relaxed_in": "r²SCAN", "starting_structure": "a calculated one from the Alexandria database"}, "ground_state": {"method": "r²SCAN", "program": "our DFT code", "energy_above_hull_meV_per_atom": 81, "magnetic_order": "none"}, "notes_on_the_results": {"notes": ["Within 1.5 eV of the Fermi level the density of states, per eV and atom and averaged over about 0.1 eV, is highest (0.38) at −0.80 eV. Within 1.5 eV of the Fermi level it is lowest (0.12) at −1.15 eV.", "The rest of the states lies in shells that aren't named, such as most elements' outer s, or in no orbital, as between the atoms. At the Fermi level it is so large that the named shells are a poor description. Most metals' empty p shells aren't projected on, so their neighbours' counts and shares take in part of that weight."]}, "run_times": {"this_property": ["Our DFT code, r²SCAN single point with density of states (6 atoms, 567 k-points, 3,468-point k-mesh for the density of states): 37 s on 4 vCPUs (Intel Xeon)."]}}